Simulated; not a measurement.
{"formula": "C16H20N8O8Zn", "space_group": "P-1", "property": "spin–orbit splittings at the band edges", "method": {"name": "r²SCAN with spin–orbit coupling", "program": "dft", "known_error": "In our tests on 11 semiconductors with no atom heavier than tellurium, r²SCAN's split-off energies were typically 5% under the measured ones (in Carrier and Wei, arXiv:cond-mat/0403409), while its gaps are usually too narrow, and its spin splittings have had only one test against measurement (Sakano et al., arXiv:1205.3005)."}, "notes": ["The bands, and so the gap, were made self-consistent with spin–orbit coupling, with no atom moved.", "The crystal has an inversion, which with time reversal keeps every level twofold, so no band's spins are split.", "Coordinates of k are in the reciprocal axes of the conventional cell.", "The remaining notes are on the crystal's structure and ground state.", "In a crystal of molecules, the gap in r²SCAN+rVV10 was typically 35 to 45% narrower than by G₀W₀ in our tests."], "structure": {"cell": {"a": 7.596, "b": 7.894, "c": 9.64, "alpha": 94.2, "beta": 106.75, "gamma": 114.35}, "sites": [["Zn", "1a", 0, 0, 0], ["C", "2i", 0.0263, 0.2975, 0.282], ["C", "2i", 0.0254, 0.1162, 0.5754], ["C", "2i", 0.1507, 0.0689, 0.5051], ["C", "2i", 0.1817, 0.4699, 0.3684], ["C", "2i", 0.29, 0.3528, 0.2163], ["C", "2i", 0.365, 0.6654, 0.9675], ["C", "2i", 0.4022, 0.3232, 0.1279], ["C", "2i", 0.4495, 0.1809, 0.9524], ["O", "2i", 0.0589, 0.2573, 0.6655], ["O", "2i", 0.1249, 0.8369, 0.1318], ["O", "2i", 0.3369, 0.1543, 0.5166], ["O", "2i", 0.4827, 0.9246, 0.6702], ["N", "2i", 0.0956, 0.2247, 0.1883], ["N", "2i", 0.3048, 0.1755, 0.0122], ["N", "2i", 0.3476, 0.5025, 0.3252], ["N", "2i", 0.398, 0.5768, 0.8568], ["H", "2i", 0.0614, 0.7966, 0.207], ["H", "2i", 0.129, 0.7755, 0.7178], ["H", "2i", 0.1885, 0.5711, 0.4536], ["H", "2i", 0.216, 0.6148, 0.9792], ["H", "2i", 0.2713, 0.9187, 0.1901], ["H", "2i", 0.2864, 0.4564, 0.777], ["H", "2i", 0.4141, 0.0745, 0.8584], ["H", "2i", 0.4373, 1.0076, 0.6164], ["H", "2i", 0.4507, 0.1139, 0.3904], ["H", "2i", 0.4871, 0.6236, 0.371]], "relaxed_in": "r²SCAN+rVV10", "starting_structure": "a measured one from the Crystallography Open Database"}, "values": {"r²SCAN_gap_without_the_coupling_eV": 3.17, "r²SCAN_gap_with_the_coupling_eV": 3.17, "valence_top_at": "zone-boundary point k = (−0.5, 0.5, 0.5)", "conduction_bottom_at": "near k = (0, 0.17, 0)", "valence_spin_splitting_meV": 0, "valence_spin_splitting_coefficient_α_eV_Å": 0, "conduction_spin_splitting_meV": 0, "conduction_spin_splitting_coefficient_α_eV_Å": 0}, "ground_state": {"method": "r²SCAN+rVV10", "program": "dft", "energy_above_hull_meV_per_atom": 180, "magnetic_order": "none"}, "notes_on_the_results": {"notes": ["Without the coupling, neither edge is a threefold level that lies clear of the other bands, so no split-off energy is given."]}, "run_times": {"this_property": ["r²SCAN single point, 2 runs (53 atoms): 8 s (3×3×3 k-mesh) and 16 s (90 k-points) on 16 vCPUs (AMD EPYC).", "r²SCAN single point with band energies, 3 runs (53 atoms, 3×3×3 k-mesh): from 12 s (bands at 15 k-points) to 23 s (bands at 107 k-points) on 16 vCPUs (AMD EPYC), summing to 52 s.", "r²SCAN+SOC single point with band energies (53 atoms, 3×3×3 k-mesh, with a search for the band edges over many further k-points): 27 s on 16 vCPUs (AMD EPYC).", "Together these used 27 vCPU-minutes."]}}